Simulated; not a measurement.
{"formula": "Ni4Pt5", "space_group": "P1", "property": "relaxed structure and formation energy", "method": {"name": "r²SCAN", "program": "dft", "known_error": "On magnetic metals in our tests, it missed measured formation enthalpies by 0.08 eV per atom and volumes by 2% on average. Its competing phases and elements may have used any of our builds. Put on one zero, their energies agreed within 0.13 meV per atom in nine of ten, but about one magnetic run in fifty ended in another state."}, "notes": ["A learned potential took the relaxation's first steps, and DFT finished it. No distortion of lower symmetry was looked for, except any that an order of spins or orbitals brings, so the crystal may be unstable against one.", "The values with spin–orbit coupling rest on a further run, with no atom moved and the spins started along c. All the others leave it out.", "The hull is built from a list of measured and predicted phases of these elements, in the same method. Most of those were relaxed by a learned potential and then loosely by DFT, which in a few left the potential's cell as it was.", "In our tests the cohesive energies of 22 transition metals missed by 0.4 eV per atom on average, and a compound carries its elements' errors in proportion.", "The states at the Fermi level are averaged over about 0.1 eV.", "A label such as Ni1 counts that element's sites, in the structure's order.", "The formation energy is relative to ferromagnetic fcc Ni and fcc Pt.", "r²SCAN can give a metal moments that are too large, or that the real one lacks, and can choose the wrong order."], "values": {"formation_energy_eV_per_atom": -0.074, "energy_above_hull_meV_per_atom": 55, "cohesive_energy_eV_per_atom": 5.3, "band_gap_eV": 0.0, "states_at_fermi_level_per_eV_per_atom": 0.76, "unenhanced_sommerfeld_coefficient_mJ_per_K2_per_mol_of_atoms": 1.8, "density_g_per_cm3": 16.46, "volume_Å3_per_atom": 13.56, "magnetic_order": "ferromagnetic", "kind_of_order_is_decided_in_this_method": true, "net_moment_μB_per_formula_unit": 5.33, "formation_energy_with_spin_orbit_eV_per_atom": -0.066, "band_gap_with_spin_orbit_eV": 0.0, "states_at_fermi_level_with_spin_orbit_per_eV_per_atom": 0.83, "dimensions_of_bonding": 3, "is_polar": true, "nearest_neighbours_Å": {"Ni–Ni": 2.57, "Ni–Pt": 2.57}, "neighbours": {"Ni1 and Ni4": "7 Pt at 2.57 to 2.81 Å and 5 Ni at 2.57 to 2.73 Å [cuboctahedron]", "Ni2": "4 Ni at 2.57 to 2.69 Å and 8 Pt at 2.62 to 2.79 Å [cuboctahedron]", "Ni3": "6 Pt at 2.59 to 2.75 Å and 6 Ni at 2.59 to 2.73 Å [cuboctahedron]", "Pt1": "6 Ni at 2.59 to 2.79 Å and 6 Pt at 2.60 to 2.80 Å [cuboctahedron]", "Pt2": "7 Ni at 2.57 to 2.75 Å and 5 Pt at 2.60 to 2.78 Å [cuboctahedron]", "Pt3, Pt4 and Pt5": "5 Ni at 2.59 to 2.81 Å and 7 Pt at 2.63 to 2.80 Å [cuboctahedron]"}, "lowest_mixture_of_other_formulas": [{"formula": "NiPt", "space_group": "P4/mmm", "share_of_atoms": 0.667, "formation_energy_eV_per_atom": -0.132, "structure_is_from": "the Materials Project"}, {"formula": "NiPt2", "space_group": "I4/mmm", "share_of_atoms": 0.333, "formation_energy_eV_per_atom": -0.125, "structure_is_from": "Alexandria"}], "energy_above_that_mixture_meV_per_atom": 55}, "structure": {"cell": {"a": 4.649, "b": 4.634, "c": 5.968, "alpha": 83.37, "beta": 74.97, "gamma": 80.35}, "sites": [["Ni", "1a", 0, 0, 0], ["Ni", "1a", 0.1154, 0.2177, 0.569], ["Ni", "1a", 0.5708, 0.1072, 0.7828], ["Ni", "1a", 0.7875, 0.5376, 0.8914], ["Pt", "1a", 0.2304, 0.4307, 0.1026], ["Pt", "1a", 0.3329, 0.678, 0.6817], ["Pt", "1a", 0.4563, 0.8808, 0.216], ["Pt", "1a", 0.6771, 0.3212, 0.3374], ["Pt", "1a", 0.8941, 0.7697, 0.4661]], "relaxed_in": "r²SCAN", "before_relaxation": {"source": "a calculated one from the Alexandria database", "space_group": "P1", "cell": {"a": 4.676, "b": 4.678, "c": 5.99, "alpha": 83.21, "beta": 75.06, "gamma": 80.48}, "sites": [["Ni", "1a", 0, 0, 0], ["Ni", "1a", 0.1134, 0.222, 0.5744], ["Ni", "1a", 0.5678, 0.1135, 0.7851], ["Ni", "1a", 0.7861, 0.5418, 0.8934], ["Pt", "1a", 0.2232, 0.4336, 0.1099], ["Pt", "1a", 0.3349, 0.6774, 0.6837], ["Pt", "1a", 0.4568, 0.8838, 0.2133], ["Pt", "1a", 0.6702, 0.3237, 0.3447], ["Pt", "1a", 0.8957, 0.7758, 0.4634]]}}, "notes_on_the_results": {"notes": ["Another structure of this formula, one from Alexandria in space group C2/m, lies 16 meV per atom below the crystal. That structure has a formation energy of −0.090 eV per atom and 13.5 Å³ per atom, and is listed with 9 atoms in its primitive cell. On its own mesh of k-points, that structure's gap is zero in r²SCAN."]}, "run_times": {"relaxation_and_ground_state": ["The learned potential PET-OMat, first guess at the structure, which DFT may not use (9 atoms): 9 s on 4 vCPUs (AMD EPYC).", "r²SCAN single point, 2 runs (9 atoms): 27 s (280 k-points, light settings) and 36 s (80 k-points, spin-polarised) on 4 vCPUs (AMD EPYC).", "r²SCAN single point, 42 runs (spin-polarised): from 21 s (9 atoms, 280 k-points, light settings) to 3.1 min (36 atoms, 84 k-points, light settings) on 16 vCPUs (AMD EPYC), summing to 45 min.", "r²SCAN relaxation, 3 runs (spin-polarised): from 60 s (9 atoms, 320 k-points, 5 steps) to 1.8 min (9 atoms, 792 k-points, 4 steps) on 16 vCPUs (AMD EPYC), summing to 4.1 min.", "r²SCAN single point (9 atoms, 280 k-points, spin-polarised, light settings): 68 s on 16 vCPUs (AMD EPYC).", "r²SCAN single point with band energies, 2 runs (9 atoms, 792 k-points, bands at 437 k-points, spin-polarised): 99 s to 1.9 min each on 16 vCPUs (AMD EPYC).", "r²SCAN single point with density of states (9 atoms, 160 k-points, 1,280-point k-mesh for the density of states, spin-polarised): 60 s on 16 vCPUs (AMD EPYC).", "r²SCAN+SOC single point with density of states (9 atoms, 160 k-points, 1,280-point k-mesh for the density of states): 3.5 min on 16 vCPUs (AMD EPYC).", "Together these used 16 vCPU-hours."]}}